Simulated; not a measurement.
{"formula": "Pb2IBrF2", "space_group": "P4mm", "property": "spin–orbit splittings at the band edges", "method": {"name": "r²SCAN with spin–orbit coupling", "program": "dft", "known_error": "In our tests on 11 semiconductors with no atom heavier than tellurium, r²SCAN's split-off energies were typically 5% under the measured ones (in Carrier and Wei, arXiv:cond-mat/0403409), while its gaps are usually too narrow, and its spin splittings have had only one test against measurement (Sakano et al., arXiv:1205.3005)."}, "notes": ["The bands, and so the gap, were made self-consistent with spin–orbit coupling, with no atom moved.", "Coordinates of k are in the reciprocal axes of the conventional cell.", "The remaining notes are on the crystal's structure and ground state.", "Without spin–orbit coupling, the gap in r²SCAN+rVV10 of a halide of Tl or Pb is typically about 10% too narrow.", "With spin–orbit coupling a gap in r²SCAN+rVV10 is usually too narrow, so it needn't be nearer the real one than the gap without."], "caution": "The crystal's structure or ground state is in some doubt; see the notes after the results.", "structure": {"cell": {"a": 4.193, "c": 8.175}, "sites": [["Pb", "1a", 0, 0, 0], ["Pb", "1b", 0.5, 0.5, 0.3519], ["I", "1a", 0, 0, 0.5451], ["Br", "1b", 0.5, 0.5, 0.8608], ["F", "2c", 0.5, 0, 0.1809]], "relaxed_in": "r²SCAN+rVV10", "starting_structure": "a calculated one, made by putting other elements into a structure from the Materials Project or the Crystallography Open Database and relaxing it with the learned potential PET-OMat"}, "values": {"r²SCAN_gap_without_the_coupling_eV": 2.52, "r²SCAN_gap_with_the_coupling_eV": 2.12, "valence_top_at": "near k = (0.04, 0.04, 0.5)", "conduction_bottom_at": "Z", "valence_spin_splitting_meV": 86, "valence_spin_splitting_coefficient_α_eV_Å": 0.48, "conduction_spin_splitting_meV": 0, "conduction_spin_splitting_coefficient_α_eV_Å": 0.13}, "ground_state": {"method": "r²SCAN+rVV10", "program": "dft", "energy_above_hull_meV_per_atom": 5, "magnetic_order": "none"}, "notes_on_the_results": {"notes": ["Without the coupling, the valence edge at Z has three levels within 553 meV. With it, the second pair of levels there lies 375 meV lower than the first, and the third 1.17 eV lower. The closest fit to one threefold level has a split-off energy of 900 meV. That doesn't count as a value, since levels so far apart may be unrelated, and fit by chance.", "Without the coupling, the conduction edge isn't a threefold level that lies clear of the other bands, so it gets no split-off energy.", "Spins at the valence edge: the band's two branches lie 86 meV apart. The edge lies 0.088 Å⁻¹ from Z, where time reversal makes them meet, and 18 meV higher than the band there. Near Z they part by 2αk, with a linear coefficient α of 0.48 eV Å across [0 0 1] and next to nothing along it. The spins circle round the point at right angles to k, in Rashba's pattern. Their component along any one axis makes up at most 50% of their squared length, with each direction of k weighted by its splitting squared. Rashba's pattern makes up 100% of the spins' squared length, with the same weights.", "Spins at the conduction edge: the band's two branches lie within 1 meV of each other. Near Z they part by 2αk, with a linear coefficient α of 0.13 eV Å across [0 0 1] and next to nothing along it. The spins circle round the point at right angles to k, in Rashba's pattern. Their component along any one axis makes up at most 50% of their squared length, with each direction of k weighted by its splitting squared. Rashba's pattern makes up 100% of the spins' squared length, with the same weights.", "The remaining notes are on the crystal's structure and ground state.", "The crystal's strongest bonds, judged by their lengths, formed layers before its relaxation, and now form a three-dimensional network."]}, "run_times": {"this_property": ["r²SCAN single point, 2 runs (6 atoms): 4 s (64 k-points) and 6 s (294 k-points) on 4 vCPUs (Intel Xeon).", "r²SCAN single point with band energies, 2 runs (6 atoms, 64 k-points): 7 s (bands at 17 k-points) and 10 s (bands at 65 k-points) on 4 vCPUs (Intel Xeon).", "r²SCAN+SOC single point with band energies (6 atoms, 64 k-points, with a search for the band edges over many further k-points): 15 s on 16 vCPUs (AMD EPYC).", "Together these used 5.8 vCPU-minutes."]}}